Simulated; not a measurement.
{"formula": "HfZr3O8", "space_group": "P1", "property": "electric field gradients and quadrupole couplings", "method": {"name": "r²SCAN", "program": "dft", "known_error": "In our tests on 74 crystals, 83 quadrupole couplings of various elements lay typically 10% from the measured ones, and within 25% four times in five, though small ones can be far off."}, "notes": ["The gradients are for atoms at rest. Vzz is the tensor's principal value of largest size. A coupling is the size of eQVzz/h, for the isotope's tabulated quadrupole moment Q (Stone, IAEA, INDC(NDS)-0833, 2021). A site's number counts its element's sites in the structure's order.", "Spin–orbit coupling is left out, which can move the gradients at and beside Hf. In our tests it moved some heavy elements' by next to nothing, and Bi's in Bi₂Se₃ by over half.", "The remaining notes are on the crystal's structure and ground state.", "The gap in r²SCAN is typically 20 to 30% too narrow, by our tests."], "caution": "Some of these results are doubtful; see the notes after them.", "values": {"sites": {"Hf": {"Vzz_1e21_V_per_m2": 10.1, "asymmetry": 0.9, "isotope": "177Hf", "quadrupole_coupling_size_MHz": 821, "highest_NQR_line_MHz": 161}, "Zr1": {"Vzz_1e21_V_per_m2": -4.15, "asymmetry": 0.95, "isotope": "91Zr", "quadrupole_coupling_size_MHz": 17.7, "highest_NQR_line_MHz": 4.71}, "Zr2": {"Vzz_1e21_V_per_m2": 4.14, "asymmetry": 0.99, "isotope": "91Zr", "quadrupole_coupling_size_MHz": 17.6, "highest_NQR_line_MHz": 4.67}, "Zr3": {"Vzz_1e21_V_per_m2": -4.67, "asymmetry": 0.84, "isotope": "91Zr", "quadrupole_coupling_size_MHz": 19.9, "highest_NQR_line_MHz": 5.4}, "O1": {"Vzz_1e21_V_per_m2": -2.58, "asymmetry": 0.62, "Vzz_axis": "at 78° to its shortest bond (to Zr)", "isotope": "17O", "quadrupole_coupling_size_MHz": 1.6, "highest_NQR_line_MHz": 0.45}, "O2": {"Vzz_1e21_V_per_m2": -2.68, "asymmetry": 0.66, "Vzz_axis": "at 78° to its shortest bond (to Zr)", "isotope": "17O", "quadrupole_coupling_size_MHz": 1.66, "highest_NQR_line_MHz": 0.465}, "O3": {"Vzz_1e21_V_per_m2": -2.77, "asymmetry": 0.59, "Vzz_axis": "at 83° to its shortest bond (to Hf)", "isotope": "17O", "quadrupole_coupling_size_MHz": 1.72, "highest_NQR_line_MHz": 0.486}, "O4": {"Vzz_1e21_V_per_m2": -2.59, "asymmetry": 0.63, "Vzz_axis": "at 78° to its shortest bond (to Zr)", "isotope": "17O", "quadrupole_coupling_size_MHz": 1.6, "highest_NQR_line_MHz": 0.45}, "O5": {"Vzz_1e21_V_per_m2": 2.19, "asymmetry": 0.17, "Vzz_axis": "at 76° to its shortest bond (to Zr)", "isotope": "17O", "quadrupole_coupling_size_MHz": 1.35, "highest_NQR_line_MHz": 0.403}, "O6": {"Vzz_1e21_V_per_m2": 2.09, "asymmetry": 0.1, "Vzz_axis": "at 77° to its shortest bond (to Zr)", "isotope": "17O", "quadrupole_coupling_size_MHz": 1.3, "highest_NQR_line_MHz": 0.388}, "O7": {"Vzz_1e21_V_per_m2": 2.26, "asymmetry": 0.21, "Vzz_axis": "at 76° to its shortest bond (to Zr)", "isotope": "17O", "quadrupole_coupling_size_MHz": 1.4, "highest_NQR_line_MHz": 0.417}, "O8": {"Vzz_1e21_V_per_m2": 2.15, "asymmetry": 0.27, "Vzz_axis": "at 78° to its shortest bond (to Hf)", "isotope": "17O", "quadrupole_coupling_size_MHz": 1.33, "highest_NQR_line_MHz": 0.393}}}, "structure": {"cell": {"a": 5.062, "b": 5.088, "c": 5.276, "alpha": 89.92, "beta": 89.98, "gamma": 89.85}, "sites": [["Hf", "1a", 0, 0, 0], ["Zr", "1a", 0.0015, 0.4996, 0.5627], ["Zr", "1a", 0.534, 0.9992, 0.501], ["Zr", "1a", 0.5339, 0.4999, 0.0624], ["O", "1a", 0.1996, 0.8585, 0.6688], ["O", "1a", 0.2, 0.3551, 0.8999], ["O", "1a", 0.3337, 0.8597, 0.1672], ["O", "1a", 0.3392, 0.361, 0.4006], ["O", "1a", 0.732, 0.7508, 0.8025], ["O", "1a", 0.7329, 0.2495, 0.7626], ["O", "1a", 0.8059, 0.7519, 0.3005], ["O", "1a", 0.807, 0.2502, 0.261]], "relaxed_in": "r²SCAN", "starting_structure": "an ordered model of a disordered alloy, made by putting other elements into a structure from the Materials Project or the Crystallography Open Database and relaxing it with the learned potential PET-OMat"}, "ground_state": {"method": "r²SCAN", "program": "dft", "energy_above_hull_meV_per_atom": 18, "magnetic_order": "none"}, "notes_on_the_results": {"notes": ["By Löwdin's projections, O2's p orbital along the axis of Vzz holds 1.72 electrons, and the two across it 1.64 each on average; O3's p orbital along the axis of Vzz holds 1.72 electrons, and the two across it 1.64 each on average; O4's p orbital along the axis of Vzz holds 1.72 electrons, and the two across it 1.64 each on average. These counts move charge from anions to cations, so they compare only between sites with like neighbours, and to about 0.03 electron. In our tests an imbalance of under 0.2 electron followed the gradient poorly.", "Where the asymmetry is near 1, Vzz's sign and axis say little."]}, "run_times": {"this_property": ["r²SCAN single point with electric field gradients (12 atoms, 288 k-points): 11 s on 16 vCPUs (AMD EPYC).", "r²SCAN single point (12 atoms, 288 k-points): 13 s on 16 vCPUs (AMD EPYC).", "Together these used 6.4 vCPU-minutes."]}}